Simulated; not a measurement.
{"formula": "Cr2Mo3O12", "space_group": "Pbcn", "property": "electronic permittivity and Born charges", "method": {"name": "HSE06 perturbation theory, with the ions held, on the structure from r²SCAN+U (U = 1 eV on Cr and 2.7 eV on Mo), in its magnetic order", "program": "dft", "known_error": "In our tests of HSE06 on 15 magnetic insulators, beside four in which it gave no value or didn't finish, the electronic permittivity was typically 6% from the measured one, and no crystal's mean error was much over 10%, except in two compounds of Eu, whose values were 20 and 51% too high."}, "notes": ["The indices and the reflectance, at normal incidence, hold well below the gap and above the vibrations, and the polarisability is by Clausius and Mossotti's relation. A single permittivity is a mean over directions, and the single index and the reflectance follow from the mean electronic permittivity. The principal indices are listed lowest first, and the birefringence is their spread.", "Tensors have x along a and y in the plane of a and b, and a Born tensor is that of the atom at its site's listed position, with a row for each direction of the field. An element's sites are numbered in the structure's order.", "The structure's stability wasn't tested in HSE06.", "The remaining notes are on the crystal's structure and ground state.", "In our tests on oxides, the gap in r²SCAN with a U missed measured ones by 0.5 eV on average, and was about as often too wide as too narrow.", "r²SCAN+U can choose the wrong magnetic order, or give one to a crystal that really has none."], "structure": {"cell": {"a": 12.721, "b": 9.224, "c": 9.3}, "sites": [["Cr", "8d", 0.1192, 0.2501, 0.0367], ["Mo", "4c", 0, 0.5233, 0.25], ["Mo", "8d", 0.1457, 0.1, 0.3779], ["O", "8d", 0.0223, 0.1759, 0.4192], ["O", "8d", 0.0604, 0.3688, 0.8822], ["O", "8d", 0.0969, 0.4112, 0.1719], ["O", "8d", 0.1412, 0.0895, 0.9032], ["O", "8d", 0.1755, 0.1331, 0.1953], ["O", "8d", 0.2411, 0.1771, 0.4917]], "relaxed_in": "r²SCAN+U (U = 1 eV on Cr and 2.7 eV on Mo)", "starting_structure": "a calculated one from the Materials Project"}, "values": {"electronic_permittivity": 3.59, "refractive_index": 1.89, "principal_refractive_indices": [1.869, 1.902, 1.911], "birefringence": 0.042, "reflectance_below_the_gap": 0.095, "electronic_polarisability_Å3_per_formula_unit": 30.2, "electronic_permittivity_tensor": [[3.49, 0, 0], [0, 3.65, 0], [0, 0, 3.62]], "born_charges_e": [{"site": "Cr", "mean": 4.65, "tensor": [[4.46, -0.01, -0.62], [0.04, 4.8, 0.23], [-0.19, -0.64, 4.71]]}, {"site": "Mo1", "mean": 4.55, "tensor": [[3.79, 0, 0.26], [0, 4.99, 0], [-0.02, 0, 4.85]]}, {"site": "Mo2", "mean": 4.67, "tensor": [[4.78, 0.29, 0.91], [-0.01, 4.63, -0.34], [0.09, -0.57, 4.6]]}, {"site": "O1", "mean": -1.83, "tensor": [[-3.44, 1.2, 0.64], [1.22, -1.23, -0.22], [0.5, -0.23, -0.83]]}, {"site": "O2", "mean": -1.99, "tensor": [[-1.21, 0.75, -0.9], [0.98, -2.0, 1.69], [-1.21, 1.71, -2.76]]}, {"site": "O3", "mean": -1.83, "tensor": [[-1.55, 1.01, 0.75], [1.29, -2.37, -1.18], [0.96, -1.16, -1.59]]}, {"site": "O4", "mean": -1.98, "tensor": [[-0.73, 0.44, 0.23], [0.25, -4.12, -1.14], [0.1, -1.21, -1.09]]}, {"site": "O5", "mean": -1.89, "tensor": [[-0.77, 0.19, -0.16], [0.07, -1.02, 1.04], [0.1, 1.06, -3.9]]}, {"site": "O6", "mean": -2.07, "tensor": [[-3.44, -1.42, -1.75], [-1.08, -1.19, -0.62], [-1.38, -0.73, -1.58]]}]}, "ground_state": {"method": "r²SCAN+U", "program": "dft", "energy_above_hull_meV_per_atom": 0, "magnetic_order": "antiferromagnetic"}, "run_times": {"this_property": ["HSE06 single point (68 atoms, 4 k-points, spin-polarised): 1.8 min on 16 vCPUs (AMD EPYC).", "HSE06 DFPT permittivity and Born charges with their ground state (68 atoms, 4 k-points, further k-points of its own for the field's response, spin-polarised): 15 min on 32 vCPUs (AMD EPYC).", "Together these used 8.6 vCPU-hours."]}}